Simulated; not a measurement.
{"formula": "BaCu2Ga3", "space_group": "Cmcm", "property": "electric field gradients and quadrupole couplings", "method": {"name": "r²SCAN", "program": "dft", "known_error": "In our tests on 74 crystals, 83 quadrupole couplings of various elements lay typically 10% from the measured ones, and within 25% four times in five, though small ones can be far off."}, "notes": ["The gradients are for atoms at rest. Vzz is the tensor's principal value of largest size. A coupling is the size of eQVzz/h, for the isotope's tabulated quadrupole moment Q (Stone, IAEA, INDC(NDS)-0833, 2021). A site's number counts its element's sites in the structure's order."], "caution": "Some of these results are doubtful; see the notes after them.", "structure": {"cell": {"a": 10.749, "b": 8.107, "c": 5.135}, "sites": [["Ba", "4c", 0, 0.1537, 0.25], ["Cu", "8e", 0.2982, 0, 0], ["Ga", "4c", 0, 0.5769, 0.25], ["Ga", "8g", 0.1974, 0.7735, 0.25]], "relaxed_in": "r²SCAN", "starting_structure": "a calculated one from the Open Quantum Materials Database"}, "values": {"sites": {"Ba": {"Vzz_1e21_V_per_m2": -10.9, "asymmetry": 0.18, "isotope": "137Ba", "quadrupole_coupling_size_MHz": 62.2, "highest_NQR_line_MHz": 31.3}, "Cu": {"Vzz_1e21_V_per_m2": -1.61, "asymmetry": 0.75, "Vzz_axis": "at 41° to its shortest bond (to Ga)", "isotope": "63Cu", "quadrupole_coupling_size_MHz": 8.56, "highest_NQR_line_MHz": 4.67}, "Ga1": {"Vzz_1e21_V_per_m2": -3.1, "asymmetry": 0.07, "isotope": "69Ga", "quadrupole_coupling_size_MHz": 12.8, "highest_NQR_line_MHz": 6.41}, "Ga2": {"Vzz_1e21_V_per_m2": -5.53, "asymmetry": 0.72, "isotope": "69Ga", "quadrupole_coupling_size_MHz": 22.8, "highest_NQR_line_MHz": 12.4}}}, "ground_state": {"method": "r²SCAN", "program": "dft", "energy_above_hull_meV_per_atom": 0, "magnetic_order": "none"}, "notes_on_the_results": {"notes": ["By Löwdin's projections, Cu's d orbitals hold 9.71 electrons, and dxy + dx²−y² − (dxz + dyz)/2 − dz² is −0.01, with z along the axis of Vzz. These counts move charge from anions to cations, so they compare only between sites with like neighbours, and to about 0.03 electron. A positive imbalance makes Vzz more positive, but uneven p orbitals, which aren't counted, often outweigh it.", "At Ba, Ga1 and Ga2, a coarser mesh of k-points may change the gradient by up to a quarter, or by 0.04 × 10²¹ V/m² where it is small."]}, "run_times": {"this_property": ["r²SCAN single point with electric field gradients, 2 runs (12 atoms): 10 s (420 k-points) and 15 s (864 k-points) on 16 vCPUs (AMD EPYC).", "r²SCAN single point (12 atoms, 420 k-points): 15 s on 16 vCPUs (AMD EPYC).", "Together these used 11 vCPU-minutes."]}}